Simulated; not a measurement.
{"formula": "SrIrIn4", "space_group": "Cmcm", "property": "orbital make-up of the electronic states", "method": {"name": "r²SCAN, with Löwdin's projections of the states", "program": "our DFT code", "known_error": "In our tests on 61 crystals, our DFT code and VASP agreed within 0.05 eV on a centre and 1 point on a share nine times in ten, but another choice of orbitals often changes a share by 10 to 60% of itself, and typically moves a centre by 0.1 eV, or by 0.3 for an early metal's d and 0.7 for a metal's p."}, "notes": ["Our DFT code projects the states on free atoms' orbitals, made orthogonal by Löwdin's method, and our own script averages over energy, so counts and shares are approximate.", "A shell's centre is the mean energy of the middle 80% of its filled states, over all its element's atoms, and its marks are the means around their 10% and 90% points. Its count includes its share of the bonds, so a formally empty shell has one too.", "Energies are from the Fermi level, and states are counted down to −12 eV, or −17 for In 5s and In 5p. A shell may have gaps between its marks, so its centre is a mean and needn't be a level. Weight in a distant band can pull a mark far out, and the centre too.", "Densities of states are of both spins, and are converged to about 5%, except beside narrow peaks and in dips. Those at the Fermi level are averaged over about 0.1 eV, so beside a steep edge they take in its tail.", "The rest of the states lies in shells that aren't named, such as most elements' outer s, or in no orbital, as between the atoms. Most metals' empty p shells aren't projected on, so their neighbours' counts and shares take in part of that weight.", "The empty d shell of Sr is projected on for the shares, and not for the counts.", "The d shell of Sr is wide enough to take in part of the neighbours' states, so its weight at the Fermi level can be too high.", "These states are calculated without spin–orbit coupling, which would split In 5p and Ir 5d."], "caution": "The crystal's structure or ground state is in some doubt; see the notes after the results.", "structure": {"cell": {"a": 4.532, "b": 17.291, "c": 7.476}, "sites": [["Sr", "4c", 0, 0.3749, 0.25], ["Ir", "4c", 0, 0.7248, 0.25], ["In", "4a", 0, 0, 0], ["In", "4c", 0, 0.5709, 0.25], ["In", "8f", 0, 0.1874, 0.0498]], "relaxed_in": "r²SCAN", "starting_structure": "a calculated one from the Alexandria database"}, "values": {"filled_shells": {"Ir 5d": {"electrons_per_atom": 8.2, "centre_eV": -2.27, "lower_mark_eV": -4.0, "upper_mark_eV": -1.0}, "In 5s": {"electrons_per_atom": 1.2, "centre_eV": -5.4, "lower_mark_eV": -8.3, "upper_mark_eV": -1.9}, "In 5p": {"electrons_per_atom": 2.1, "centre_eV": -2.86, "lower_mark_eV": -6.9, "upper_mark_eV": -0.4}}, "states_at_the_fermi_level_per_eV_per_atom": 0.43, "mean_states_per_eV_per_atom_in_ranges_from_the_fermi_level": {"−1.5 to 0 eV": 0.57, "−0.3 to 0 eV": 0.49, "0 to 0.3 eV": 0.38, "0 to 1.5 eV": 0.33}, "shares_at_the_fermi_level_percent": {"In 5p": 53, "Ir 5d": 18, "Sr 4d": 16, "In 5s": 8, "the rest": 5}, "states_at_the_fermi_level_per_eV_per_atom_of_its_element": {"Sr 4d": 0.41, "Ir 5d": 0.46, "In 5s": 0.052, "In 5p": 0.34}}, "ground_state": {"method": "r²SCAN", "program": "our DFT code", "energy_above_hull_meV_per_atom": 21, "magnetic_order": "none"}, "notes_on_the_results": {"notes": ["Within 1.5 eV of the Fermi level the density of states, per eV and atom and averaged over about 0.1 eV, is highest (0.63) at the lower end of that range. Within 1.5 eV of the Fermi level it is lowest (0.27) at +1.05 eV.", "The remaining notes are on the crystal's structure and ground state.", "The crystal lies 21 meV per atom above another structure of this formula, one from the Materials Project in space group Pmma."]}, "run_times": {"this_property": ["Our DFT code, r²SCAN single point with density of states, 2 runs (12 atoms, 320 k-points, 2,025-point k-mesh for the density of states): 45 to 50 s each on 16 vCPUs (AMD EPYC).", "Of these, the runs added for the analysis of the shells (methods run: r²SCAN) used 12 vCPU-minutes.", "Of these, the runs added for the analysis of the Fermi level (methods run: r²SCAN) used 13 vCPU-minutes.", "A calculation may also rest on runs that weren't added for it."]}}